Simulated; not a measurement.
{"material": "amorphous Si₇₀La₂₅Mg₅ oxynitride with 51% N", "family": "silicate glasses and oxynitrides", "design": {"base": "Si", "second": "Mg", "second_percent": 5, "third": "La", "third_percent": 25, "fourth": null, "fourth_percent": 0, "nitrogen": 51}, "nominal_atomic_percent": {"La": 10.19, "Mg": 2.04, "N": 30.22, "O": 29.03, "Si": 28.52}, "method": "One cell of this glass, which learned potentials quenched from the melt and DFT then relaxed. One cell's values scatter about the glass's. Springs kept the hot anions from pairing. So fast a quench leaves more disorder than a real glass has, and the composition may really crystallise or unmix. VASP then calculated the cells in r²SCAN+rVV10 at one k-point, without spin. A cell counts as relaxed if no force is over 0.15 eV/Å. A learned potential proposes how the ions follow a strain or a field, and directions in which it slides are pinned. That can leave one cell's modulus a fifth too high. The moduli are Voigt's averages, an upper bound. Neighbours are counted within 1.32 times the cation's usual distance to its three nearest anions, and their means are over the cations. The mean bond length averages each kind of bond's median. The formation energy is from the elements' crystals and molecules, whose runs had their own cutoff and k-meshes, with no correction. The electrons' responses are plain r²SCAN's. The spectrum is of independent electrons on a finer mesh, with the empty bands raised by HSE06's shift. Tauc's line is fitted where α is 30,000 to 200,000 per cm, and no gap is given where it ends well below the cells' lowest transitions. The index is at 633 nm, from ε∞ in a finite field, with that spectrum's dispersion.", "check_against_measurements": {"summary": "Against measurements on dense films and bulk glasses of oxides and oxynitrides, this method's mean error, and its root-mean-square error in a change, were: density 1% low and 5% (45 cases); Young's modulus 18% low and 21% (29 cases); index 1% high and 3% (34 cases); dielectric constant κ 3% low and 37% (76 cases); Tauc gap 13% low and 23% (31 cases, and 1 with no value). Over amorphous materials of all sorts, they were 1% high and 2% for 50 bond lengths, and 1% high and 13% for 53 coordination numbers. No formation energy or thermal conductivity was compared.", "properties": {"density": {"bar": "met", "least_change_taken_as_resolved": "12%"}, "Young's modulus": {"bar": "missed, with an error in a change of 21% (23% among films), against a bar of 11% and 64% for predicting no change", "least_change_taken_as_resolved": "26%"}, "refractive index": {"bar": "missed, with an error in a change of 4.1% among films, against a bar of 3.5% and 19% for predicting no change", "least_change_taken_as_resolved": "7%"}, "dielectric constant κ": {"bar": "missed, with an error in a change of 37% (45% among films), against a bar of 15% and 90% for predicting no change", "least_change_taken_as_resolved": "45%"}, "Tauc gap": {"bar": "missed, with an error in a change of 23%, against a bar of 9% and 39% for predicting no change", "least_change_taken_as_resolved": "26%"}, "mean bond length": {"bar": "missed, with an error in a change of 2.7% among films, against a bar of 2% and 22% for predicting no change", "least_change_taken_as_resolved": "4%"}, "mean coordination number": {"bar": "missed, with an error in a change of 13% (15% among films), against a bar of 10% and 69% for predicting no change", "least_change_taken_as_resolved": "17%"}}}, "atoms_in_the_cell": {"La": 10, "Mg": 2, "N": 30, "O": 28, "Si": 28}, "density_g_per_cm3": 3.971, "youngs_modulus_gpa": 121.236, "mean_coordination": 4.825, "mean_bond_length_angstrom": 2.054, "formation_energy_ev_per_atom": -2.203, "static_dielectric_constant": 12.686, "refractive_index": 1.943, "tauc_gap_ev": 4.485, "bulk_modulus_gpa": 91.151, "shear_modulus_gpa": 47.42, "electronic_dielectric_constant": 3.67, "hse06_gap_between_levels_at_gamma_ev": 4.076, "failures": [], "structure_from_the_learned_potential": {"cubic_cell_side_angstrom": 10.919, "positions_angstrom": {"La": [[2.147, 8.179, 9.271], [0.528, 7.921, 5.695], [4.213, 10.758, 1.022], [8.227, 5.487, 3.457], [6.882, 2.065, 6.9], [9.187, 2.769, 0.906], [4.112, 4.901, 3.516], [0.505, 10.809, 3.276], [9.171, 7.067, 9.763], [3.446, 3.211, 10.091]], "Mg": [[0.236, 3.398, 3.551], [3.85, 9.593, 4.489]], "N": [[0.995, 8.501, 3.045], [5.03, 8.325, 6.248], [1.258, 3.329, 8.92], [0.182, 4.144, 5.49], [8.555, 4.69, 7.217], [4.29, 9.896, 9.611], [8.433, 3.331, 4.936], [7.309, 9.25, 5.91], [5.795, 8.825, 0.695], [6.928, 3.984, 1.833], [7.191, 6.555, 5.374], [6.785, 8.93, 8.781], [9.788, 2.649, 7.553], [5.733, 1.827, 0.626], [10.449, 4.424, 2.062], [9.691, 9.371, 1.82], [1.069, 9.739, 10.805], [0.391, 0.699, 8.922], [8.897, 10.576, 7.624], [10.644, 0.852, 0.692], [4.307, 5.708, 5.69], [2.97, 7.616, 4.49], [7.583, 2.944, 9.4], [5.592, 6.26, 2.076], [1.211, 1.706, 6.472], [5.686, 8.616, 3.589], [5.046, 1.771, 8.949], [2.184, 2.854, 4.079], [9.444, 9.646, 9.876], [4.778, 2.501, 3.141]], "O": [[0.399, 9.059, 7.868], [7.281, 0.409, 9.878], [3.568, 8.187, 1.929], [5.349, 3.403, 6.306], [1.983, 6.018, 2.415], [0.53, 6.238, 9.049], [8.205, 0.711, 5.181], [7.46, 1.687, 2.828], [10.051, 9.787, 5.188], [9.972, 1.788, 3.359], [7.802, 6.081, 0.398], [2.758, 3.793, 6.656], [3.062, 0.282, 3.1], [3.017, 0.231, 7.763], [1.999, 10.114, 5.463], [1.382, 4.879, 0.117], [9.834, 4.371, 9.793], [10.811, 6.932, 1.069], [2.547, 7.436, 7.094], [2.476, 1.269, 10.845], [5.591, 10.794, 7.312], [5.522, 4.999, 10.494], [3.742, 1.046, 5.389], [9.756, 7.146, 3.566], [8.975, 7.266, 7.448], [4.739, 7.291, 9.499], [4.323, 4.913, 8.338], [6.733, 6.133, 8.237]], "Si": [[10.317, 10.052, 0.448], [10.403, 10.235, 8.476], [0.643, 5.505, 1.487], [0.456, 2.118, 7.996], [8.848, 3.676, 8.601], [3.477, 1.719, 3.866], [0.581, 4.707, 9.561], [7.83, 6.242, 6.925], [4.227, 4.449, 6.727], [4.461, 0.237, 8.499], [2.425, 0.514, 6.287], [2.383, 7.608, 2.942], [8.694, 10.209, 5.927], [9.596, 3.729, 6.158], [6.144, 9.246, 7.151], [8.517, 1.888, 4.073], [1.054, 0.532, 10.531], [3.702, 7.232, 5.963], [1.598, 3.202, 5.686], [6.429, 1.829, 10.001], [5.417, 5.859, 9.103], [6.148, 2.504, 2.135], [6.464, 5.353, 0.939], [6.394, 8.053, 5.02], [5.491, 8.74, 9.984], [10.44, 7.995, 2.368], [7.998, 10.14, 9.073], [5.318, 7.937, 2.07]]}}, "structure_relaxed_by_dft": {"cubic_cell_side_angstrom": 10.895, "positions_angstrom": {"La": [[2.165, 8.203, 9.261], [0.524, 7.912, 5.7], [4.305, 10.738, 1.05], [8.228, 5.472, 3.46], [6.818, 2.117, 6.851], [9.151, 2.747, 0.862], [4.197, 4.919, 3.667], [0.526, 10.785, 3.278], [9.165, 7.053, 9.7], [3.454, 3.215, 10.198]], "Mg": [[0.235, 3.352, 3.474], [3.852, 9.56, 4.48]], "N": [[1.01, 8.456, 3.079], [5.001, 8.39, 6.212], [1.308, 3.313, 8.906], [0.112, 4.104, 5.388], [8.471, 4.634, 7.154], [4.3, 9.877, 9.6], [8.339, 3.29, 4.908], [7.312, 9.223, 5.904], [5.796, 8.766, 0.687], [6.967, 3.974, 1.821], [7.147, 6.545, 5.337], [6.778, 8.895, 8.762], [9.794, 2.645, 7.525], [5.697, 1.872, 0.606], [10.407, 4.391, 1.997], [9.676, 9.361, 1.862], [1.049, 9.703, 10.794], [0.418, 0.694, 8.91], [8.871, 10.563, 7.62], [10.65, 0.858, 0.718], [4.433, 5.764, 5.82], [3.002, 7.515, 4.487], [7.57, 2.956, 9.386], [5.606, 6.224, 2.12], [1.262, 1.727, 6.46], [5.672, 8.626, 3.567], [5.006, 1.798, 8.927], [2.162, 2.82, 4.036], [9.402, 9.647, 9.883], [4.754, 2.522, 3.104]], "O": [[0.365, 9.018, 7.879], [7.23, 0.415, 9.873], [3.567, 8.137, 1.93], [5.159, 3.332, 6.244], [1.991, 5.964, 2.402], [0.556, 6.237, 9.014], [8.143, 0.702, 5.172], [7.41, 1.64, 2.797], [10.042, 9.795, 5.193], [9.933, 1.75, 3.365], [7.776, 6.096, 0.362], [2.622, 3.998, 6.543], [3.071, 0.274, 3.057], [3.027, 0.174, 7.722], [1.996, 10.08, 5.427], [1.404, 4.882, 0.104], [9.832, 4.376, 9.732], [10.803, 6.927, 1.073], [2.54, 7.454, 7.094], [2.511, 1.235, 10.843], [5.626, 10.803, 7.327], [5.492, 4.99, 10.506], [3.752, 1.024, 5.342], [9.748, 7.116, 3.576], [8.953, 7.198, 7.401], [4.707, 7.262, 9.464], [4.274, 4.839, 8.379], [6.692, 6.09, 8.218]], "Si": [[10.283, 10.035, 0.478], [10.372, 10.221, 8.484], [0.649, 5.486, 1.47], [0.493, 2.113, 7.981], [8.83, 3.662, 8.559], [3.469, 1.717, 3.829], [0.613, 4.7, 9.511], [7.773, 6.201, 6.885], [4.146, 4.461, 6.753], [4.454, 0.251, 8.491], [2.44, 0.509, 6.253], [2.39, 7.55, 2.95], [8.673, 10.203, 5.928], [9.537, 3.685, 6.107], [6.145, 9.246, 7.138], [8.462, 1.855, 4.042], [1.075, 0.517, 10.528], [3.716, 7.244, 5.99], [1.552, 3.213, 5.619], [6.398, 1.853, 9.96], [5.382, 5.822, 9.095], [6.133, 2.522, 2.117], [6.466, 5.348, 0.949], [6.38, 8.065, 4.997], [5.483, 8.704, 9.953], [10.434, 7.978, 2.38], [7.965, 10.129, 9.066], [5.311, 7.901, 2.07]]}}, "run_times": ["melt and quench on the learned potential PET-MAD-S 1.6 (with VASP's single points, to correct its pressure), 6 runs (98 to 103 atoms): 5,868 to 7,700 s each on 4 vCPUs (AMD EPYC).", "r²SCAN+rVV10 relaxation in VASP, 6 runs (98 to 103 atoms): 368 to 2,265 s each on 16 vCPUs (AMD EPYC, Intel Xeon).", "r²SCAN response to a field in VASP, 4 runs (98 to 103 atoms): 1,057 to 2,800 s each on 16 vCPUs (AMD EPYC).", "r²SCAN+rVV10 force constants in VASP, 4 runs (98 to 103 atoms): 508 to 730 s each on 16 vCPUs (AMD EPYC, Intel Xeon).", "r²SCAN+rVV10 elastic constants in VASP, 6 runs (98 to 103 atoms): 832 to 1,467 s each on 16 vCPUs (AMD EPYC, Intel Xeon).", "HSE06 levels in VASP, 4 runs (98 to 103 atoms): 196 to 281 s each on 16 vCPUs (AMD EPYC).", "r²SCAN optical spectrum in VASP, 4 runs (98 to 103 atoms): 460 to 1,094 s each on 16 vCPUs (AMD EPYC, Intel Xeon)."]}